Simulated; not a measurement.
{"formula": "BaLaAg2Sb2", "space_group": "P-3m1", "property": "optical response and colour of a metal", "method": {"name": "r²SCAN+rVV10", "program": "dft", "known_error": "In our tests on 21 metals, its reflectance near 633 nm missed the measured one by 4 percentage points in the median, but by 19 to 28 in copper, TiN and AuAl₂, and in an earlier test by 38 in VN."}, "notes": ["The spectrum is that of independent particles, without local fields or spin–orbit coupling. The free electrons' damping isn't calculated, but taken as 0.1 eV. The transitions between bands are smeared by 0.1 eV, and their lifetimes, which would smooth peaks and dips, are left out.", "A reflectance is a flat surface's at normal incidence, and the colour is that of its mirror reflection in daylight. They and ε are means over polarisations. The film is free-standing and has that mean ε, and the sunlight is AM1.5G. The sphere is far smaller than the wavelength, and a value for a range is a mean over photon energy.", "r²SCAN+rVV10 puts the filled d bands of Ag too high, so any transitions from them begin too low, in a true metal by some tenths of an eV. r²SCAN+rVV10 misplaces the f levels of La, so the transitions from or to them are unreliable.", "The lowest plasmon is taken as the first energy at which ε₁ rises through zero with an ε₂ under 2, or under 5 if that zero is sharp. The strongest peak of energy loss can lie far higher. Over 8 eV ε₁ often grazes zero, so the plasmon can be many eV wide, and another zero could have counted. Its energy hasn't been tested against measurement."], "values": {"unscreened_plasma_energy_of_free_electrons_eV": 2.36, "least_unscreened_plasma_energy_over_polarisations_eV": 0.89, "polarisation_of_plasmon_and_onset": "across c", "lowest_plasmon_eV": 11.58, "interband_onset_eV": null, "reflectance_percent": {"450 nm": 40, "550 nm": 48, "633 nm": 49, "650 nm": 48}, "permittivity_at_633_nm": {"ε1": 15, "ε2": 19}, "interband_ε2": {"0.5 eV": 5.8, "0.75 eV": 6.8, "1 eV": 1.5, "1.25 eV": 4.4, "1.5 eV": 9.0, "2 eV": 20, "3 eV": 11, "5 eV": 8.0}, "colour_CIELAB": {"L*": 75, "a*": -1, "b*": 9, "C*": 9}, "sunlight_absorbed_by_an_opaque_piece_percent": 59, "daylight_through_a_10_nm_film_percent": 25, "width_of_hyperbolic_range_eV": 0.19, "absorption_of_a_small_sphere_in_water_um2_per_um3": {"400 to 700 nm": 14, "700 to 1350 nm": 2.5}, "mean_interband_ε2_from_800_to_2500_nm": 5.3}, "structure": {"cell": {"a": 4.753, "c": 8.871}, "sites": [["Ba", "1a", 0, 0, 0], ["La", "1b", 0, 0, 0.5], ["Ag", "2d", "1/3", "2/3", 0.2913], ["Sb", "2d", "1/3", "2/3", 0.7384]], "relaxed_in": "r²SCAN+rVV10", "starting_structure": "a calculated one from the Alexandria database"}, "ground_state": {"method": "r²SCAN+rVV10", "program": "dft", "energy_above_hull_meV_per_atom": 85, "magnetic_order": "none"}, "notes_on_the_results": {"notes": ["The free electrons' plasma energy is 2.36 eV (2.8 across c and 0.9 along c). The plasmon is given for light polarised across c, where the crystal conducts best. That polarisation's ε₁ first rises through zero at 0.83 eV, but with an ε₂ of 6.6 that is too damped to count as a plasmon. The lowest zero that is sharp, or has little loss, is the plasmon at 11.58 eV.", "Up to 8 eV, the mean ε₂ of the transitions between bands has a local peak of 21 at 2.1 eV. For light polarised across c, the ε₂ of the transitions between bands is already over 1 at 0.3 eV, the lowest energy that is looked at, so no onset is given. A clear window, in which it stays under 1 just above the plasmon, is looked for only where the plasmon lies under 5 eV.", "At 633 nm, depending on the polarisation, it reflects 50% across c and 47% along c, a contrast of 2 points by the unrounded values.", "Between 0.5 and 5 eV, a small sphere of it in water absorbs with its most prominent peak at 0.84 eV, where its cross-section for each volume is 7.3 μm² per μm³ and ε is 0.15 + 6.3i for the polarisation that absorbs most. By 5 eV that cross-section has risen further, to 61. The sphere's plasmon needs ε₁ near −3.5 and a small ε₂.", "From 0.31 eV to 0.50 eV the crystal is hyperbolic: ε₁ is negative for one polarisation and positive for another, and in both larger in size than ε₂. The loss matters least at 0.36 eV, where ε is −41 + 27i across c and 8.1 + 5.1i along c. Its lower end is set by the positive ε₁, and just beyond it ε is 6.9 + 7.4i along c. Its upper end is set by the negative ε₁, and just beyond it ε is −13 + 13i across c."]}, "run_times": {"this_property": ["r²SCAN+rVV10 single point with independent-particle optics (6 atoms, 405 k-points, 110 bands, k·p interpolation between the k-points): 75 s on 4 vCPUs (AMD EPYC)."]}}